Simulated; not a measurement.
{"formula": "VO(SO4)·6H2O", "space_group": "P-1", "property": "relaxed structure and formation energy", "method": {"name": "r²SCAN+U+rVV10 (U = 1 eV on V)", "program": "dft", "known_error": "On molecular and organic crystals with hydrogen in our tests, none with a Hubbard U, it put 14 formation energies 0.1 eV per atom below their measured enthalpies, and made volumes 5% too small, on average. Its competing phases and elements may have used any of our builds. Put on one zero, their energies agreed within 0.13 meV per atom in nine of ten, but about one magnetic run in fifty ended in another state."}, "notes": ["The hull is built from a list of measured and predicted phases of these elements, in the same method. Most of those were relaxed by a learned potential and then loosely by DFT, which in a few left the potential's cell as it was.", "The energies of the metals with a U, and of O₂, F₂ and Cl₂, each have a shift that is fitted to measured formation enthalpies.", "The formation energy leaves out zero-point energy, which matters with so much hydrogen.", "A label such as H1 counts that element's sites, in the structure's order.", "The formation energy is relative to V's fitted energy, H₂ molecules, orthorhombic S₈ and O₂'s fitted energy.", "Our list of phases has no other structure of this formula, so none was compared.", "In our tests on six oxides and oxyhalides of Ti or V with one d electron, the gap in r²SCAN with a U was 0.1 to 0.7 eV too narrow in three, but about 0.8 too wide in the three whose measured gaps are only 0.1 to 0.2 eV.", "r²SCAN+U+rVV10 can choose the wrong magnetic order, or give one to a crystal that really has none.", "A U can give moments to a compound with one d electron that really has none, as it does the metal SrVO₃, and VO₂, whose ions really pair."], "caution": "Some of these results are doubtful; see the notes after them.", "values": {"formation_energy_eV_per_atom": -1.331, "energy_above_hull_meV_per_atom": 1, "band_gap_eV": 2.76, "gap_is_direct": true, "least_direct_gap_eV": 2.76, "density_g_per_cm3": 2.08, "volume_Å3_per_atom": 8.64, "magnetic_order": "ferromagnetic", "kind_of_order_is_decided_in_this_method": false, "net_moment_μB_per_formula_unit": 1.0, "dimensions_of_bonding": 0, "is_polar": false, "nearest_neighbours_Å": {"H–O": 0.97, "S–O": 1.47, "V–O": 1.6}, "neighbours": {"V": "6 O (1 at 1.60 and 5 at 1.99 to 2.16 Å) [VO₆ octahedron, uneven bonds, angles 76 to 105°]", "H1, H2, H3, H5, H6, H8, H9, H11 and H12": "1 O at 0.98 to 0.99 Å, facing 1 O at 1.63 to 1.73 Å (O–H···O 166 to 178°)", "H4 and H10": "1 O at 0.98 Å, facing 1 O at 1.76 to 1.79 Å (O–H···O 170 to 175°)", "H7": "1 O at 0.97 Å, facing 1 O at 2.16 Å (O–H···O 146°)", "S": "4 O (1 at 1.47, 2 at 1.48 and 1 at 1.51 Å)", "O1, O3, O4, O5 and O10": "2 H at 0.98 to 0.99 Å (106 to 111° apart) and 1 V at 1.99 to 2.16 Å", "O2": "1 V at 1.60 Å", "O6, O8, O9 and O11": "1 S at 1.47 to 1.51 Å", "O7": "2 H at 0.97 and 0.98 Å (108° apart)"}, "lowest_mixture_of_other_formulas": [{"formula": "VO(SO4)·5H2O", "space_group": "P2_1/c", "share_of_atoms": 0.88, "formation_energy_eV_per_atom": -1.366, "structure_is_from": "the Materials Project"}, {"formula": "H2O", "space_group": "R-3", "share_of_atoms": 0.12, "formation_energy_eV_per_atom": -1.085, "structure_is_from": "the Materials Project"}], "energy_above_that_mixture_meV_per_atom": 1}, "measured": ["Measured at an unlisted temperature: a = 6.202 Å, b = 7.473 Å, c = 10.137 Å, α = 92.12°, β = 101.90° and γ = 95.54° (Tachez and Theobald, Acta Crystallographica B 36, 249, 1980; COD 2106116). The relaxed volume is 5.4% smaller. In the measured cell, the relaxed fractional coordinates put every atom but H within 0.16 Å of its measured place, and every H within 0.39 Å. A measured place of H is often rough, above all where it was found with X-rays, which hardly see H and put it too near the atom that it is bonded to.", "Measured on VOSO4(H2O)6 (stanleyite): density 2.01 g/cm³ (X-ray cell).", "Measured on VOSO4(H2O)6 (stanleyite): density 1.95 g/cm³ (specific gravity)."], "structure": {"cell": {"a": 6.136, "b": 7.345, "c": 9.879, "alpha": 93.13, "beta": 102.72, "gamma": 94.18}, "sites": [["V", "2i", 0.0795, 0.2705, 0.2919], ["H", "2i", -0.0098, 0.9535, 0.1476], ["H", "2i", 0.121, 0.4269, 0.6809], ["H", "2i", 0.1413, 0.6311, 0.3854], ["H", "2i", 0.1773, 0.3132, 0.0341], ["H", "2i", 0.1932, 0.5144, 0.0979], ["H", "2i", 0.2601, -0.0027, 0.1868], ["H", "2i", 0.2155, 0.9117, 0.4772], ["H", "2i", 0.2903, 0.7418, 0.9064], ["H", "2i", 0.336, 0.8682, 0.7859], ["H", "2i", 0.3961, 0.8771, 0.3888], ["H", "2i", 0.4913, 0.4379, 0.3169], ["H", "2i", 0.5171, 0.2775, 0.4254], ["S", "2i", 0.4339, 0.2292, 0.8251], ["O", "2i", 0.0302, 0.5277, 0.3443], ["O", "2i", 0.0624, 0.1613, 0.4252], ["O", "2i", 0.1148, 0.0506, 0.1666], ["O", "2i", 0.1308, 0.3896, 0.1052], ["O", "2i", 0.2492, 0.7573, 0.8049], ["O", "2i", 0.2499, 0.1881, 0.8955], ["O", "2i", 0.312, 0.8219, 0.4523], ["O", "2i", 0.3557, 0.7075, 0.073], ["O", "2i", 0.3768, 0.3679, 0.7234], ["O", "2i", 0.4124, 0.3389, 0.3552], ["O", "2i", 0.4733, 0.0566, 0.748]], "relaxed_in": "r²SCAN+U+rVV10 (U = 1 eV on V)", "before_relaxation": {"source": "a measured one from the Crystallography Open Database", "space_group": "P-1", "cell": {"a": 6.202, "b": 7.473, "c": 10.137, "alpha": 92.12, "beta": 101.9, "gamma": 95.54}, "sites": [["V", "2i", 0.0755, 0.2693, 0.2835], ["H", "2i", 0.019, 0.965, 0.151], ["H", "2i", 0.083, 0.435, 0.698], ["H", "2i", 0.098, 0.59, 0.371], ["H", "2i", 0.162, 0.327, 0.033], ["H", "2i", 0.169, 0.483, 0.088], ["H", "2i", 0.226, 0.008, 0.186], ["H", "2i", 0.258, 0.886, 0.486], ["H", "2i", 0.292, 0.745, 0.9], ["H", "2i", 0.341, 0.853, 0.806], ["H", "2i", 0.367, 0.853, 0.406], ["H", "2i", 0.458, 0.42, 0.318], ["H", "2i", 0.477, 0.302, 0.413], ["S", "2i", 0.4337, 0.2304, 0.8286], ["O", "2i", 0.0261, 0.5234, 0.3287], ["O", "2i", 0.0464, 0.1735, 0.4167], ["O", "2i", 0.1168, 0.045, 0.1764], ["O", "2i", 0.1345, 0.3825, 0.0995], ["O", "2i", 0.2465, 0.765, 0.8133], ["O", "2i", 0.2534, 0.1833, 0.8985], ["O", "2i", 0.3245, 0.8068, 0.4552], ["O", "2i", 0.3598, 0.7069, 0.0744], ["O", "2i", 0.3758, 0.3698, 0.7328], ["O", "2i", 0.4045, 0.3405, 0.3469], ["O", "2i", 0.4761, 0.0666, 0.7519]]}}, "notes_on_the_results": {"notes": ["DFT reaches this structure both by itself and after a learned potential has taken the relaxation's first steps. No distortion of lower symmetry was looked for, except any that an order of spins or orbitals brings, so the crystal may be unstable against one.", "The lowest orders that were compared lie within 1 meV per magnetic atom of each other, so in this method the crystal would order only below about 10 K, if at all, unless other pairs of spins couple more strongly.", "Its volume ends 5% smaller than in the measured structure from which it began. The calculation leaves out thermal and zero-point expansion.", "The strongest bonds, judged by their lengths, form separate VO₆H₁₀, SO₄ and H₂O groups, and the shortest contact between those is H–O at 1.63 Å. Between atoms other than H it is O–O at 2.62 Å.", "The relaxed crystal is itself among the listed phases, one from the Materials Project, and the Materials Project or the COD lists a sample in its space group.", "The magnetic order is undecided, since the lowest states are too close to rank with confidence.", "The gap depends on the order: in r²SCAN+U+rVV10 and on the same k-points, another state, with opposed spins and no net moment, has a gap that is 0.06 eV wider.", "Occupations of the d shells' natural orbitals, out of 1 for each spin, with U = 1 eV on V: V, majority 0.99, 0.37, 0.30, 0.29, 0.21 and minority 0.32, 0.23, 0.22, 0.20, 0.06.", "The electrons with a U may settle in several states, and this is the lowest that a search found in this cell.", "The band gap is direct, at the zone-boundary point k = (0.5, 0, −0.5). Both edges of the gap belong to the majority spin. The conduction bands are as low at the zone-boundary point k = (0.5, −0.5, 0), to within 0.01 eV. Here k is in the reciprocal axes of the conventional cell."]}, "run_times": {"relaxation_and_ground_state": ["The learned potential PET-OMat, first guess at the structure, which DFT may not use (50 atoms): 25 s on 4 vCPUs (AMD EPYC).", "r²SCAN+U+rVV10 single point, 27 runs: from 6 s (50 atoms, 24 k-points, light settings) to 37 s (100 atoms, 12 k-points, spin-polarised, light settings) on 16 vCPUs, summing to 7.3 min.", "r²SCAN+U+rVV10 search for the lowest filling of the orbitals, 3 runs (50 atoms, 6 k-points, spin-polarised, light settings): 15 to 42 s each on 16 vCPUs (AMD EPYC), summing to 92 s.", "r²SCAN+U+rVV10 relaxation, 5 runs (50 atoms, spin-polarised): from 18 s (24 k-points, 2 steps) to 73 s (96 k-points, 2 steps) on 16 vCPUs (AMD EPYC), summing to 3.6 min.", "r²SCAN+U+rVV10 single point with band energies, 3 runs (50 atoms, 96 k-points, spin-polarised): from 38 s (bands at 15 k-points) to 66 s (bands at 115 k-points) on 16 vCPUs (AMD EPYC), summing to 2.6 min.", "Together these used 4.0 vCPU-hours."]}}